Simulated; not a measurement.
{"formula": "Pd3Bi", "space_group": "Pmmn", "property": "Bader charges", "method": {"name": "r²SCAN, with Bader's analysis of the density", "program": "our DFT code", "known_error": "In our tests on over 100 crystals, our DFT code's and VASP's mean charges of an element differed by 0.01 e in the median, and by about 0.3 e at most, in perchlorates, where our DFT code's match a calculation with all the electrons."}, "notes": ["A Bader charge is not an oxidation state: in a salt it's usually smaller, and in an alloy it also counts how the atoms share the space.", "Our own script averages the atoms' charges, and gives any maximum of the density on a bond between two like atoms of a non-metal or metalloid to those atoms.", "Electrons between the atoms, as in an electride, count as an atom's unless the density has a maximum there.", "The values leave out spin–orbit coupling."], "values": {"mean_charges_e": {"Pd": -0.21, "Bi": 0.63}, "mean_basin_volumes_Å3": {"Pd": 16.7, "Bi": 19.1}}, "structure": {"origin_choice": 2, "cell": {"a": 4.74, "b": 5.792, "c": 5.034}, "sites": [["Pd", "2a", 0.25, 0.25, 0.1826], ["Pd", "4e", 0.25, 0.0005, 0.6719], ["Bi", "2b", 0.25, 0.75, 0.1805]], "relaxed_in": "r²SCAN", "starting_structure": "a calculated one from the Open Quantum Materials Database"}, "ground_state": {"method": "r²SCAN", "program": "our DFT code", "energy_above_hull_meV_per_atom": 0, "magnetic_order": "none"}, "run_times": {"this_property": ["Our DFT code, r²SCAN single point with Bader charges (8 atoms, 588 k-points): 32 s on 4 vCPUs (AMD EPYC)."]}}